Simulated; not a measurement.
{"formula": "C24H18BrCo2KO8", "space_group": "P-1", "property": "Bader charges", "method": {"name": "r²SCAN+rVV10, with Bader's analysis of the density", "program": "our DFT code", "known_error": "In our tests on over 100 crystals, our DFT code's and VASP's mean charges of an element differed by 0.01 e in the median, and by about 0.3 e at most, in perchlorates, where our DFT code's match a calculation with all the electrons."}, "notes": ["Sites are numbered by element in the order of the structure's list, and are given only where an element's atoms differ by 0.05 e or more.", "A Bader charge is not an oxidation state: in a salt it's usually smaller, and in an alloy it also counts how the atoms share the space.", "Our own script averages the atoms' charges, and gives any maximum of the density on a bond between two like atoms of a non-metal or metalloid to those atoms.", "The remaining notes are on the crystal's structure and ground state.", "The gap in r²SCAN+rVV10 is typically 20 to 30% too narrow, by our tests."], "structure": {"cell": {"a": 5.896, "b": 7.876, "c": 12.57, "alpha": 77.85, "beta": 80.49, "gamma": 73.7}, "sites": [["K", "1a", 0, 0, 0], ["Co", "2i", 0.177, 0.2967, 0.2863], ["H", "2i", 0.0326, 0.9753, 0.7245], ["H", "2i", 0.0965, 0.6016, 0.8876], ["H", "2i", 0.1503, 0.6171, 0.3513], ["H", "2i", 0.1779, 0.7831, 0.5562], ["H", "2i", 0.2101, 0.2654, 0.5056], ["H", "2i", 0.2377, 0.4306, 0.7109], ["H", "2i", 0.409, 0.8884, 0.6221], ["H", "2i", 0.4561, 0.1884, 0.9264], ["H", "2i", 0.4716, 0.5219, 0.7822], ["C", "2i", 0.0029, 0.1594, 0.4109], ["C", "2i", 0.0142, 0.4442, 0.1549], ["C", "2i", 0.0608, 0.4642, 0.7539], ["C", "2i", 0.0795, 0.0623, 0.322], ["C", "2i", 0.1436, 0.562, 0.2804], ["C", "2i", 0.2075, 0.187, 0.4449], ["C", "2i", 0.2671, 0.4145, 0.1328], ["C", "2i", 0.3331, 0.0298, 0.301], ["C", "2i", 0.3458, 0.4869, 0.2109], ["C", "2i", 0.4105, 0.1075, 0.3769], ["C", "2i", 0.4293, 0.3159, 0.05], ["C", "2i", 0.508, 0.0552, 0.7896], ["O", "2i", 0.2922, 0.0655, 0.7985], ["O", "2i", 0.3232, 0.2566, 0.9884], ["O", "2i", 0.3547, 0.7036, 0.9564], ["O", "2i", 0.3866, 0.8897, 0.1482], ["Br", "1h", 0.5, 0.5, 0.5]], "relaxed_in": "r²SCAN+rVV10", "starting_structure": "a measured one from the Crystallography Open Database"}, "values": {"mean_charges_e": {"K": 0.91, "Co": 0.8, "H": 0.2, "C": 0.2, "O": -1.25, "Br": -0.78}, "charges_of_unlike_sites_e": {"H1": 0.17, "H2": 0.17, "H3": 0.14, "H4": 0.15, "H5": 0.14, "H6": 0.14, "H7": 0.11, "H8": 0.65, "H9": 0.12, "C1": -0.15, "C2": -0.12, "C3": -0.11, "C4": -0.15, "C5": -0.09, "C6": -0.13, "C7": -0.1, "C8": -0.11, "C9": -0.1, "C10": -0.12, "C11": 1.75, "C12": 1.78}, "mean_basin_volumes_Å3": {"K": 21.4, "Co": 9.9, "H": 5.4, "C": 9.3, "O": 17.0, "Br": 44.7}}, "ground_state": {"method": "r²SCAN+rVV10", "program": "our DFT code", "energy_above_hull_meV_per_atom": 212, "magnetic_order": "none"}, "run_times": {"this_property": ["Our DFT code, r²SCAN+rVV10 single point with Bader charges (54 atoms, 96 k-points): 44 s on 16 vCPUs (AMD EPYC)."]}}